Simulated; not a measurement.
{"material": "amorphous Al₂O₃", "defect": "S in place of Al", "method": "These results are calculated by density functional theory, in the hybrid HSE06 unless a key names another functional. The film is modelled by 6 periodic cells, with no surface, which were chosen from 8 for a low energy and a wide gap. First the learned potential PET-MAD-S 1.6 quenched them from the melt at about 60 K/ps, with springs to keep hot anions from pairing. r²SCAN then aged each by keeping whichever of over 100 local disturbances lowered it, and r²SCAN+rVV10 relaxed it to zero stress. Plain r²SCAN then relaxed its atoms once more. Each site is a random Al atom of a cell. The film only relaxes about the defect, and isn't melted or annealed with it, so an impurity that was there during growth may be bonded otherwise. Our plane-wave PAW DFT code relaxed each charge at fixed volume and spin, first in r²SCAN (500 eV) from distorted starts and from the neighbouring charges' structures, and then in HSE06 (450 eV) from the best of those, at the k-point (¼, ¼, ¼), with Γ too for the band edges. Spin–orbit coupling and zero-point motion are left out. Charged cells have Kumagai and Oba's correction, and vertical levels that of Gake et al., both in our own code, with the film's dielectric constants from perturbation theory in r²SCAN, at Γ in one to three of its cells.", "known_error": "In our tests, mostly on vacancies, H and main-group guests in oxides and nitrides, a site's thermodynamic level in HSE06 moved by 0.05 eV in VASP at the same structures (root mean square), by 0.2 in a cell four times as large, and by 0.2 with 60% more starts, which moved a mean of six sites by 0.1. Most hardly moved, and a few by 1 eV or more. Those starts moved HSE06's vertical levels by 0.4 eV, and formation energies in both HSE06 and r²SCAN by 0.2, apart from two sites in Si₃N₄. Where we compared them, HSE06's gaps of such cells lay from about 1.5 eV under measured ones (SiO₂ and AlN) to about 1 over (Nb₂O₅), so whether a level near an edge is in a real film's gap isn't settled.", "check_against_measurements": "In HSE06, eleven vertical levels in amorphous oxides were 0.9 eV from measured absorption, photoemission and detrapping energies (root mean square), which misses our bar of 0.6, though an absorption also has the attraction that these leave out. The error in a change was 1.2 eV, against 2.1 for predicting none. HSE06's thermodynamic levels in two silicate glasses failed against redox potentials in melts: under 80% of pairs were in order, and changes were worse than predicting none. A melt compensates each charge and these cells don't, and the errors follow the defect's charge, by about 1 eV for each unit.", "definitions": "A level is the Fermi level at which two relaxed charges are equal in energy, whatever barrier lies between them. A vertical level keeps the atoms of its first charge, and has no attraction between electron and hole. Each method's edges are its own highest filled and lowest empty levels of the same cell with nothing added. They can be tail states, and they and the film's own traps can lie on the miscoordinated atoms that a fast quench leaves. U is the level at which a charge gains an electron less that at which it loses one. It is given only at sites where every carrier is on or beside the defect, and the spin on the S changes in both steps with no bond between anions made or broken, so its mean needn't be the difference of the mean levels. A carrier counts as spread if under about half of it lies in a sphere of 15 atoms' volume. So small a cell can't hold a shallow, hydrogen-like state. A state with no unpaired electron is spin-restricted. Each method has its own state of each charge, which is the lowest that it found, except that one with a spread carrier has to be 0.7 eV lower to count, and one with a carrier trapped elsewhere 0.5 eV. Charges that weren't tried can be lower, as the film itself can trap further carriers. A bond is any contact within 0.45 Å of the covalent radii's sum that no third atom bridges at over 80°. Formation energies have the Fermi level at the method's own valence edge, and exchange atoms with orthorhombic S₈ and fcc Al. They leave out what the glass itself gained, where undoing the defect shows a gain. If the S held all the change, its formal valence would be the charge plus 3. An atom's spin or share is that in its Voronoi cell.", "charges_tried": ["+3", "+2", "+1", "0"], "site": "1 of 6", "place_angstrom": [4.94, 5.2, 5.42], "bonds_of_the_Al_that_was_there_in_r2scan": "O at 1.77, O at 1.84, O at 1.85, O at 1.85, O at 1.96 Å", "the_host_cells_atoms_by_number_of_bonds_in_r2scan": {"Al": {"4": 16, "5": 25, "6": 3}, "O": {"3": 57, "4": 9}}, "structure_before_relaxing_made_from_the_r2scan_host": {"lattice_angstrom": [[10.449, 0.259, -0.019], [0.262, 10.756, 0.165], [-0.018, 0.166, 10.526]], "positions_angstrom": {"Al1": [6.58, 10.98, 6.12], "Al2": [1.52, 3.31, 2.31], "Al3": [10.37, 10.93, 10.51], "Al4": [8.77, 9.14, 6.63], "Al5": [0.96, 8.06, 4.69], "Al6": [7.98, 6.15, 5.68], "Al7": [7.41, 5.79, 0.95], "Al8": [1.61, 1.05, 4.25], "Al9": [8.69, 9.91, 3.99], "Al10": [6.87, 8.11, 9.58], "Al11": [3.22, 6.97, 6.41], "Al12": [0.59, 3.12, 9.96], "Al13": [7.49, 10.69, 8.89], "Al14": [1.97, 8.17, 0.34], "Al15": [7.81, 3.78, 6.49], "Al16": [9.69, 1.61, 2.25], "Al17": [3.84, 7.44, 8.91], "Al18": [6.01, 8.2, 6.85], "Al19": [8.77, 5.45, 8.91], "Al20": [4.64, 2.1, 4.0], "Al21": [2.36, 0.94, 8.54], "Al22": [9.95, 7.95, 9.27], "Al23": [9.3, 7.01, 3.03], "Al24": [0.28, 5.63, 0.72], "Al25": [6.92, 1.86, 1.5], "Al26": [3.53, 3.02, 10.41], "Al27": [8.29, 2.46, 8.82], "Al28": [2.07, 0.73, 1.0], "Al29": [0.48, 2.52, 6.94], "Al30": [1.43, 8.69, 7.69], "Al31": [2.34, 6.33, 3.1], "Al32": [4.79, 7.46, 1.51], "Al33": [3.37, 9.71, 3.6], "Al34": [5.03, 2.28, 7.23], "Al35": [3.55, 10.23, 6.75], "Al36": [7.92, 4.07, 3.42], "Al37": [2.69, 4.0, 5.0], "Al38": [5.03, 4.35, 2.28], "Al39": [3.0, 4.25, 7.91], "Al40": [9.11, 1.53, 5.36], "Al41": [6.05, 3.78, 9.64], "Al42": [5.94, 10.16, 3.1], "Al43": [8.3, 9.64, 1.15], "O44": [1.94, 4.58, 3.37], "O45": [7.37, 9.26, 7.85], "O46": [2.87, 2.28, 4.47], "O47": [5.61, 1.81, 5.51], "O48": [8.24, 3.07, 4.85], "O49": [7.26, 5.09, 9.97], "O50": [0.45, 1.38, 5.6], "O51": [5.01, 6.96, 5.99], "O52": [10.07, 8.86, 7.75], "O53": [2.48, 8.13, 3.67], "O54": [6.75, 4.95, 2.36], "O55": [8.8, 0.74, 9.12], "O56": [8.7, 5.3, 7.07], "O57": [3.09, 5.77, 5.11], "O58": [8.58, 5.74, 4.06], "O59": [0.42, 1.44, 0.49], "O60": [3.13, 1.2, 10.1], "O61": [4.38, 0.35, 3.52], "O62": [6.9, 3.4, 7.97], "O63": [2.2, 10.81, 2.81], "O64": [1.96, 10.34, 7.85], "O65": [0.55, 2.14, 3.14], "O66": [9.4, 3.76, 9.33], "O67": [7.03, 10.84, 1.94], "O68": [7.63, 7.79, 6.01], "O69": [8.44, 10.92, 6.26], "O70": [6.68, 4.94, 5.61], "O71": [0.93, 1.95, 8.52], "O72": [2.21, 3.86, 9.5], "O73": [0.57, 3.97, 1.0], "O74": [9.1, 6.2, 1.45], "O75": [1.55, 7.63, 6.25], "O76": [3.39, 8.48, 7.52], "O77": [3.28, 6.01, 8.01], "O78": [5.64, 2.51, 2.51], "O79": [9.16, 0.23, 1.28], "O80": [1.66, 3.81, 6.61], "O81": [7.11, 9.7, 10.31], "O82": [8.29, 7.22, 9.16], "O83": [4.59, 4.06, 4.02], "O84": [6.38, 7.2, 0.72], "O85": [4.09, 6.06, 2.31], "O86": [1.51, 6.75, 1.33], "O87": [4.86, 3.98, 0.5], "O88": [5.26, 9.76, 6.36], "O89": [4.51, 3.19, 8.81], "O90": [9.11, 2.58, 7.05], "O91": [0.46, 6.75, 3.66], "O92": [5.56, 7.6, 8.55], "O93": [9.7, 9.16, 10.57], "O94": [8.35, 2.8, 2.16], "O95": [4.81, 8.87, 2.59], "O96": [3.57, 1.15, 7.28], "O97": [8.56, 8.64, 2.68], "O98": [4.19, 3.9, 6.51], "O99": [6.98, 2.36, 10.28], "O100": [3.71, 7.99, 10.61], "O101": [1.62, 10.07, 10.91], "O102": [6.21, 0.95, 7.76], "O103": [2.65, 10.26, 5.2], "O104": [9.19, 0.72, 3.74], "O105": [2.79, 2.45, 1.48], "O106": [7.01, 10.05, 4.48], "O107": [9.82, 9.03, 5.05], "O108": [10.35, 6.18, 9.54], "O109": [1.44, 7.9, 9.27], "S110": [4.94, 5.2, 5.42]}}, "gap_in_hse06_ev": 5.67, "gap_in_r2scan_ev": 4.57, "levels": [{"charges": "+3/+2", "above_valence_edge_in_hse06_ev": 3.11, "below_conduction_edge_in_hse06_ev": 2.56, "above_valence_edge_in_r2scan_ev": 1.99}, {"charges": "+2/+1", "above_valence_edge_in_hse06_ev": 0.54, "below_conduction_edge_in_hse06_ev": 5.13, "above_valence_edge_in_r2scan_ev": -0.17}, {"charges": "+1/0", "above_valence_edge_in_hse06_ev": 3.26, "below_conduction_edge_in_hse06_ev": 2.41, "above_valence_edge_in_r2scan_ev": 2.22}, {"charges": "+3/+1", "above_valence_edge_in_hse06_ev": 1.83, "below_conduction_edge_in_hse06_ev": 3.84, "above_valence_edge_in_r2scan_ev": 0.91}], "vertical_levels": [{"from_charge": "+2", "to_charge": "+3", "above_valence_edge_in_hse06_ev": -0.55, "below_conduction_edge_in_hse06_ev": 6.22, "notes_on_hse06": ["Here it lies within the valence band."]}, {"from_charge": "+2", "to_charge": "+1", "above_valence_edge_in_hse06_ev": 3.56, "below_conduction_edge_in_hse06_ev": 2.11}, {"from_charge": "0", "to_charge": "+1", "above_valence_edge_in_hse06_ev": 0.45, "below_conduction_edge_in_hse06_ev": 5.22}], "u_by_charge_in_hse06_ev": {"+2": -2.57, "+1": 2.72}, "states_in_hse06": [{"charge": "+3", "unpaired_electrons": 0, "lowest_of_the_charges_tried_at_fermi_levels": "below 1.83 eV", "formation_energy_in_r2scan_ev": 3.97, "correction_included_in_hse06_ev": 1.92, "bonds_of_the_added_S": "O at 1.43, O at 1.46, O at 1.48, O at 1.50 Å", "other_minima": [{"uncorrected_energy_over_this_in_hse06_ev": 0.31, "unpaired_electrons": 0}], "unpaired_electrons_tried_in_either_method": [0], "starts": {"HSE06": 3, "r²SCAN": 14}, "largest_force_ev_per_angstrom": 0.021, "relaxed_positions_of_atoms_that_moved_over_0.15_angstrom": {"Al6": [8.13, 6.23, 5.74], "Al10": [6.72, 8.06, 9.68], "Al11": [3.0, 6.86, 6.33], "Al15": [7.98, 3.74, 6.59], "Al17": [3.65, 7.51, 8.84], "Al18": [6.12, 8.35, 7.0], "Al20": [4.62, 1.91, 4.03], "Al22": [9.74, 7.99, 9.28], "Al34": [5.06, 2.07, 7.33], "Al37": [2.36, 4.1, 4.91], "Al38": [5.07, 4.44, 2.14], "O44": [1.86, 4.56, 3.24], "O46": [2.97, 2.46, 4.43], "O51": [4.95, 6.63, 5.84], "O54": [6.8, 4.89, 2.21], "O57": [2.76, 5.81, 4.96], "O58": [8.44, 5.77, 4.07], "O70": [6.67, 5.09, 6.01], "O75": [1.37, 7.58, 6.25], "O76": [3.42, 8.38, 7.23], "O78": [5.52, 2.68, 2.67], "O83": [5.2, 4.78, 4.19], "O89": [4.47, 3.25, 8.62], "O98": [4.45, 4.27, 6.35], "O109": [1.76, 7.86, 9.17], "S110": [5.24, 5.2, 5.56]}}, {"charge": "+2", "unpaired_electrons": 1, "carriers": "on or beside the defect", "formation_energy_in_r2scan_ev": 5.96, "correction_included_in_hse06_ev": 0.93, "bonds_of_the_added_S": "O at 1.52, O at 1.62, O at 1.63, O at 1.83, O at 1.97 Å", "atoms_with_most_spin": [{"atom": "S110", "spin": 0.37}, {"atom": "O83", "spin": 0.23, "from_the_added_atom_angstrom": 2.0, "bonds": "Al at 1.88, S at 1.97, Al at 1.99, Al at 2.00 Å"}, {"atom": "O57", "spin": 0.12, "from_the_added_atom_angstrom": 1.8, "bonds": "Al at 1.77, S at 1.83, Al at 1.84 Å"}, {"atom": "O51", "spin": 0.11, "from_the_added_atom_angstrom": 1.6, "bonds": "S at 1.62, Al at 1.95, Al at 1.98 Å"}], "unpaired_electrons_tried_in_either_method": [1], "starts": {"HSE06": 2, "r²SCAN": 20}, "largest_force_ev_per_angstrom": 0.029, "relaxed_positions_of_atoms_that_moved_over_0.15_angstrom": {"Al18": [6.11, 8.25, 6.96], "Al31": [2.24, 6.38, 2.91], "Al34": [5.15, 2.13, 7.36], "O51": [5.03, 6.79, 6.17], "O57": [3.21, 5.74, 5.22], "O80": [1.88, 3.76, 6.61], "O98": [4.55, 4.31, 6.52], "S110": [4.98, 5.33, 5.48]}}, {"charge": "+1", "unpaired_electrons": 0, "carriers": "on or beside the defect", "lowest_of_the_charges_tried_at_fermi_levels": "above 1.83 eV and below 3.26 eV", "formation_energy_in_r2scan_ev": 5.79, "correction_included_in_hse06_ev": 0.24, "bonds_of_the_added_S": "O at 1.53, O at 1.55, O at 1.56 Å", "other_minima": [{"uncorrected_energy_over_this_in_hse06_ev": 0.5, "unpaired_electrons": 0}], "unpaired_electrons_tried_in_either_method": [0, 2], "starts": {"HSE06": 2, "r²SCAN": 33}, "largest_force_ev_per_angstrom": 0.031, "relaxed_positions_of_atoms_that_moved_over_0.15_angstrom": {"Al10": [6.73, 7.98, 9.73], "Al11": [3.05, 6.87, 6.34], "Al17": [3.63, 7.56, 8.89], "Al18": [6.06, 8.33, 7.0], "Al22": [9.74, 7.95, 9.27], "Al25": [7.14, 1.59, 1.42], "Al34": [5.05, 2.07, 7.35], "Al36": [7.43, 3.44, 3.27], "Al37": [2.99, 4.15, 4.67], "Al38": [4.91, 4.58, 2.21], "O44": [2.02, 4.61, 3.18], "O51": [5.06, 6.73, 6.16], "O57": [2.91, 5.93, 4.91], "O58": [8.44, 5.95, 4.11], "O67": [6.97, 10.65, 1.86], "O70": [6.6, 4.99, 5.76], "O75": [1.39, 7.57, 6.26], "O76": [3.39, 8.42, 7.28], "O78": [6.18, 2.21, 2.84], "O79": [9.04, 0.28, 1.2], "O80": [1.83, 3.78, 6.7], "O82": [8.14, 7.19, 9.11], "O83": [4.55, 3.87, 3.74], "O87": [4.89, 3.81, 0.54], "O92": [5.43, 7.75, 8.61], "O94": [8.45, 2.72, 2.0], "O98": [4.4, 4.31, 6.4], "O109": [1.74, 7.87, 9.19], "S110": [5.46, 5.35, 6.75]}}, {"charge": "0", "unpaired_electrons": 1, "carriers": "on or beside the defect", "lowest_of_the_charges_tried_at_fermi_levels": "above 3.26 eV", "formation_energy_in_r2scan_ev": 8.01, "bonds_of_the_added_S": "O at 1.55, O at 1.57 Å", "atoms_with_most_spin": [{"atom": "S110", "spin": 0.62}, {"atom": "O51", "spin": 0.12, "from_the_added_atom_angstrom": 1.6, "bonds": "S at 1.55, Al at 2.01, Al at 2.02 Å"}], "unpaired_electrons_tried_in_either_method": [1], "starts": {"HSE06": 1, "r²SCAN": 25}, "largest_force_ev_per_angstrom": 0.027, "relaxed_positions_of_atoms_that_moved_over_0.15_angstrom": {"Al1": [6.63, 11.04, 6.3], "Al4": [8.8, 9.41, 6.76], "Al6": [8.2, 6.43, 5.9], "Al7": [7.43, 5.65, 1.11], "Al10": [6.7, 8.08, 9.81], "Al13": [7.28, 11.05, 9.16], "Al17": [3.66, 7.54, 8.91], "Al18": [6.11, 8.48, 7.09], "Al22": [9.65, 7.97, 9.31], "Al25": [7.09, 1.43, 1.45], "Al27": [8.8, 2.47, 8.5], "Al29": [0.69, 2.58, 6.77], "Al34": [4.84, 2.25, 7.12], "Al36": [7.33, 3.36, 3.22], "Al37": [3.03, 4.03, 4.93], "Al38": [4.88, 4.49, 2.21], "Al40": [9.15, 1.66, 5.24], "Al41": [6.21, 3.5, 9.67], "Al42": [5.95, 10.02, 3.32], "O45": [7.35, 9.67, 7.87], "O48": [8.04, 3.15, 4.83], "O49": [7.32, 4.92, 10.13], "O51": [5.09, 7.12, 6.03], "O54": [6.66, 4.82, 2.44], "O57": [3.08, 5.91, 4.97], "O58": [8.39, 6.18, 4.27], "O62": [7.26, 3.37, 8.08], "O66": [9.55, 3.82, 9.33], "O67": [7.04, 10.5, 2.08], "O68": [7.68, 7.97, 6.35], "O69": [8.51, 11.16, 6.27], "O70": [6.66, 5.3, 6.03], "O75": [1.42, 7.53, 6.3], "O76": [3.36, 8.46, 7.35], "O78": [6.11, 2.13, 2.79], "O79": [8.97, 0.32, 1.13], "O80": [1.73, 3.93, 6.55], "O82": [8.06, 7.21, 9.17], "O83": [4.56, 3.81, 3.77], "O84": [6.37, 7.1, 0.87], "O87": [4.95, 3.76, 0.58], "O90": [9.33, 2.8, 6.83], "O92": [5.44, 7.84, 8.65], "O94": [8.36, 2.71, 1.92], "O95": [4.82, 8.74, 2.79], "O96": [3.42, 1.15, 7.23], "O97": [8.76, 8.68, 2.73], "O99": [6.71, 1.84, 10.27], "O102": [6.06, 1.1, 7.78], "O106": [7.06, 9.99, 4.65], "O107": [9.85, 9.16, 5.16], "O108": [10.23, 6.32, 9.61], "O109": [1.78, 7.82, 9.23], "S110": [5.49, 5.89, 5.17]}}]}